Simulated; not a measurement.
{"formula": "KSbO3", "space_group": "Fd-3m", "property": "spin–orbit splittings at the band edges", "method": {"name": "r²SCAN with spin–orbit coupling", "program": "dft", "known_error": "In our tests on 11 semiconductors with no atom heavier than tellurium, r²SCAN's split-off energies were typically 5% under the measured ones (in Carrier and Wei, arXiv:cond-mat/0403409), while its gaps are usually too narrow, and its spin splittings have had only one test against measurement (Sakano et al., arXiv:1205.3005)."}, "notes": ["The bands, and so the gap, were made self-consistent with spin–orbit coupling, with no atom moved.", "The crystal has an inversion, which with time reversal keeps every level twofold, so no band's spins are split.", "Coordinates of k are in the reciprocal axes of the conventional cell.", "The remaining notes are on the crystal's structure and ground state.", "A real form can lie above another if it is made at high pressure or temperature. DFT can also misrank two forms, as r²SCAN puts rutile above anatase, and hcp Co above bcc.", "The gap in r²SCAN is typically 20 to 30% too narrow, by our tests."], "caution": "The crystal's structure or ground state is in some doubt; see the notes after the results.", "values": {"r²SCAN_gap_without_the_coupling_eV": 2.14, "r²SCAN_gap_with_the_coupling_eV": 2.15, "valence_top_at": "near k = (0.67, 0.67, 0)", "conduction_bottom_at": "Γ", "valence_spin_splitting_meV": 0, "valence_spin_splitting_coefficient_α_eV_Å": 0, "conduction_spin_splitting_meV": 0, "conduction_spin_splitting_coefficient_α_eV_Å": 0}, "structure": {"origin_choice": 2, "cell": {"a": 10.491}, "sites": [["K", "16c", 0, 0, 0], ["Sb", "16d", 0.5, 0.5, 0.5], ["O", "48f", 0.4305, 0.125, 0.125]], "relaxed_in": "r²SCAN", "starting_structure": "a calculated one from the Materials Project"}, "ground_state": {"method": "r²SCAN", "program": "dft", "energy_above_hull_meV_per_atom": 20, "magnetic_order": "none"}, "notes_on_the_results": {"notes": ["Without the coupling, neither edge is a threefold level that lies clear of the other bands, so no split-off energy is given.", "The remaining notes are on the crystal's structure and ground state.", "The crystal lies 20 meV per atom above another structure of this formula, a measured one (COD 1011292) in space group Pn-3."]}, "run_times": {"this_property": ["r²SCAN+SOC single point with band energies (20 atoms, 3×3×3 k-mesh, with a search for the band edges over many further k-points): 7 s on 16 vCPUs (AMD EPYC)."]}}